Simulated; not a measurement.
{"formula": "Ir3S8", "space_group": "R-3", "property": "magnetic ground state among collinear orders", "method": {"name": "r²SCAN", "program": "dft", "known_error": "On metals with no moment on V to Ni or in an f shell in our tests, it told rightly whether a magnet has a net moment or is an antiferromagnet in 4 of 7, gave moments to 7 of 18 that have no magnetic order, and made weak magnets' moments several times too large."}, "notes": ["The moments are spins alone, and a site's is that within a sphere whose radius is about 0.4 of its atom's shortest bond.", "A label such as S1 counts that element's sites, in the structure's order.", "The values with spin–orbit coupling rest on a further run, with no atom moved and the spins started along c. All the others leave it out.", "The ground state's two gaps alone don't show whether spin–orbit coupling has inverted the bands."], "caution": "Some of these results are doubtful; see the notes after them.", "structure": {"cell": {"a": 7.993, "c": 9.965}, "sites": [["Ir", "9d", 0.5, 0, 0.5], ["S", "6c", 0, 0, 0.1283], ["S", "18f", 0.0208, 0.264, 0.3679]], "relaxed_in": "r²SCAN", "starting_structure": "a calculated one from the Materials Project"}, "values": {"magnetic_order": "antiferromagnetic", "kind_of_order_is_decided_in_this_method": true, "net_moment_μB_per_formula_unit": 0.0, "site_moments_μB": {"S1": [0.22, -0.22]}, "with_spin_orbit": {"sizes_of_spin_moments_μB": {"S": {"from": 0.0, "to": 0.21}}}, "without_it_on_the_same_k_points": {"sizes_of_spin_moments_μB": {"S": {"from": 0.0, "to": 0.21}}}, "list_of_orders": [{"order": "the ground state's order (spins opposed in all of the S1–S1 pairs at 4.68 Å)", "energy_meV_per_magnetic_atom": -16.8}, {"order": "spins opposed in 2/3 of the S1–S1 pairs at 4.68 Å", "energy_meV_per_magnetic_atom": -6.3}, {"order": "parallel spins", "energy_meV_per_magnetic_atom": 0}, {"order": "no moments", "energy_meV_per_magnetic_atom": 1.3}]}, "ground_state": {"method": "r²SCAN", "program": "dft", "energy_above_hull_meV_per_atom": 0}, "notes_on_the_results": {"notes": ["By their coarse meshes of k-points, the list's energies can be several meV off.", "Learned potentials relaxed some other structures of this formula and put them higher, and DFT didn't calculate them, so one may still be lower.", "Spins are parallel out to 2.56 Å, and opposed in all of the S1–S1 pairs at 4.68 Å and in all at 5.69 Å. DFT often gives a metal weak moments that the real one lacks, so this one's may not be real.", "This is the lowest state found from ten collinear starts. The list's distances and energies, per magnetic atom, are from rougher runs with fewer k-points, on the structure relaxed from parallel spins. With the full k-points, and relaxed only where that promised a gain, this state lies 16.7 meV per magnetic atom below parallel spins. The atoms that count as magnetic here are 1/4 of the S.", "The ground state's bands, in r²SCAN, touch or overlap only slightly, and that functional can close a real gap."]}}